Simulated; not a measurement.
{"formula": "NbZn", "space_group": "P4/mmm", "property": "relaxed structure and formation energy", "method": {"name": "r²SCAN", "program": "dft", "known_error": "On alloys and other crystals with few anions or none in our tests, it missed measured formation enthalpies by 0.05 eV per atom and volumes by 1.5% on average. Its competing phases and elements may have used any of our builds. Put on one zero, their energies agreed within 0.13 meV per atom in nine of ten, but about one magnetic run in fifty ended in another state."}, "notes": ["A learned potential took the relaxation's first steps, and DFT finished it. No distortion of lower symmetry was looked for, except any that an order of spins or orbitals brings, so the crystal may be unstable against one.", "The hull is built from a list of measured and predicted phases of these elements, in the same method. Most of those were relaxed by a learned potential and then loosely by DFT, which in a few left the potential's cell as it was.", "In our tests the cohesive energies of 22 transition metals missed by 0.4 eV per atom on average, and a compound carries its elements' errors in proportion.", "The states at the Fermi level are averaged over about 0.1 eV.", "The formation energy is relative to bcc Nb and hcp Zn.", "Our list of phases has no other structure of this formula, so none was compared."], "structure": {"cell": {"a": 2.833, "c": 3.955}, "sites": [["Nb", "1a", 0, 0, 0], ["Zn", "1d", 0.5, 0.5, 0.5]], "relaxed_in": "r²SCAN", "before_relaxation": {"source": "a calculated one from the Alexandria database", "space_group": "P4/mmm", "cell": {"a": 2.852, "c": 3.994}, "sites": [["Nb", "1a", 0, 0, 0], ["Zn", "1d", 0.5, 0.5, 0.5]]}}, "values": {"formation_energy_eV_per_atom": -0.122, "energy_above_hull_meV_per_atom": 67, "cohesive_energy_eV_per_atom": 4.07, "band_gap_eV": 0.0, "states_at_fermi_level_per_eV_per_atom": 0.43, "unenhanced_sommerfeld_coefficient_mJ_per_K2_per_mol_of_atoms": 1.02, "density_g_per_cm3": 8.28, "volume_Å3_per_atom": 15.87, "magnetic_order": "none", "dimensions_of_bonding": 3, "is_polar": false, "nearest_neighbours_Å": {"Nb–Zn": 2.81}, "neighbours": {"Nb": "8 Zn at 2.81 Å and 4 Nb at 2.83 Å [cuboctahedron]", "Zn": "8 Nb at 2.81 Å and 4 Zn at 2.83 Å [cuboctahedron]"}, "lowest_mixture_of_other_formulas": [{"formula": "Nb6Zn7", "space_group": "R-3m", "share_of_atoms": 0.929, "formation_energy_eV_per_atom": -0.204, "structure_is_from": "the Materials Project"}, {"formula": "Nb", "share_of_atoms": 0.071}], "energy_above_that_mixture_meV_per_atom": 67}, "notes_on_the_results": {"notes": ["The relaxed crystal is itself among the listed phases, one from Alexandria.", "No lower state came from starting with parallel spins."]}, "run_times": {"relaxation_and_ground_state": ["The learned potential PET-MAD, first guess at the structure, which DFT may not use (2 atoms): 10 s on 4 vCPUs (Intel Xeon).", "r²SCAN single point, 4 runs (2 atoms): from 4 s (256 k-points, spin-polarised) to 6 s (1,694 k-points, spin-polarised, light settings) on 4 vCPUs (AMD EPYC), summing to 20 s.", "r²SCAN relaxation, 2 runs (2 atoms): 9 s (2,704 k-points, 5 steps) and 12 s (6,358 k-points, 4 steps) on 4 vCPUs (AMD EPYC).", "r²SCAN single point with band energies (2 atoms, 1,372 k-points, bands at 531 k-points): 6 s on 4 vCPUs (AMD EPYC).", "Together these used 3.8 vCPU-minutes."]}}